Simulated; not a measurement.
{"formula": "MgZnS2", "space_group": "Cm", "property": "spin–orbit splittings at the band edges", "method": {"name": "r²SCAN with spin–orbit coupling", "program": "dft", "known_error": "In our tests on 11 semiconductors with no atom heavier than tellurium, r²SCAN's split-off energies were typically 5% under the measured ones (in Carrier and Wei, arXiv:cond-mat/0403409), while its gaps are usually too narrow, and its spin splittings have had only one test against measurement (Sakano et al., arXiv:1205.3005)."}, "notes": ["The bands, and so the gap, were made self-consistent with spin–orbit coupling, with no atom moved.", "The remaining notes are on the crystal's structure and ground state.", "The gap in r²SCAN is typically 20 to 30% too narrow, by our tests."], "values": {"r²SCAN_gap_without_the_coupling_eV": 3.3, "r²SCAN_gap_with_the_coupling_eV": 3.28, "valence_top_at": "Γ", "conduction_bottom_at": "Γ", "valence_split_off_energy_eV": 0.065, "valence_spin_splitting_meV": 0, "valence_spin_splitting_coefficient_α_eV_Å": 0.05, "conduction_spin_splitting_meV": 0, "conduction_spin_splitting_coefficient_α_eV_Å": "under 0.05"}, "structure": {"cell": {"a": 12.955, "b": 3.899, "c": 6.781, "beta": 99.9}, "sites": [["Mg", "2a", 0, 0, 0], ["Mg", "2a", 0.2462, 0, 0.7398], ["Zn", "2a", 0.4947, 0, 0.4924], ["Zn", "2a", 0.7485, 0, 0.249], ["S", "2a", 0.1913, 0, 0.0678], ["S", "2a", 0.4372, 0, 0.8008], ["S", "2a", 0.6784, 0, 0.5451], ["S", "2a", 0.9322, 0, 0.3161]], "relaxed_in": "r²SCAN", "starting_structure": "a calculated one from the Alexandria database"}, "ground_state": {"method": "r²SCAN", "program": "dft", "energy_above_hull_meV_per_atom": 28, "magnetic_order": "none"}, "notes_on_the_results": {"notes": ["Without the coupling, the valence edge at Γ has three levels within 27 meV. With it, the second pair of levels there lies 14 meV lower than the first, and the third 75 meV lower. That fits one threefold level which the crystal field has split, with a split-off energy of 65 meV, though the levels' orbitals weren't examined.", "Without the coupling, the conduction edge isn't a threefold level that lies clear of the other bands, so it gets no split-off energy.", "Spins at the valence edge: the band's two branches lie within 1 meV of each other. Near Γ they part by 2αk, with a linear coefficient α of 0.05 eV Å along [0 1 0] and next to nothing across it. The spins keep mostly to one axis, roughly along [1 0 −3]. Their component along it makes up 100% of their squared length, with each direction of k weighted by its splitting squared. But the spin–orbit field that splits the branches keeps less to one axis than the spins do, since they follow it more fully along some axes than along others. The field's share, which is the largest α² over the sum of α² along α's three principal axes, is 94%, and counts as the overall share. Rashba's pattern makes up 52% of the spins' squared length, with the same weights.", "Spins at the conduction edge: the band's two branches lie within 1 meV of each other. Near Γ they have no splitting that is linear in k, or one with a coefficient under 0.05 eV Å. The fit gives about 0.006, which is too small to be resolved here."]}, "run_times": {"this_property": ["r²SCAN+SOC single point with band energies (8 atoms, 60 k-points, with a search for the band edges over many further k-points): 19 s on 16 vCPUs (AMD EPYC)."]}}